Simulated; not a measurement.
{"formula": "AuAsS4", "space_group": "P-1", "property": "refractive index and optical absorption", "method": {"name": "r²SCAN+rVV10 by independent particles, moved to HSE06's gap, without excitons, local fields, phonons or spin–orbit coupling", "program": "dft", "known_error": "In our tests on 54 crystals with direct gaps over 1.2 eV, it missed the refractive index measured below the gap by 3% on average, while Abbe numbers were about a quarter too high, and absorption near the edge was often only half the measured."}, "notes": ["Local fields would lower the index and the absorption most for light polarised perpendicular to its chains. If p, d or f levels of Au form a band edge, spin–orbit coupling mixes them, which can brighten a weak or forbidden transition, though not one that parity forbids, and can shrink the spread between polarisations.", "The onsets share the error of HSE06's gap. In our tests on 150 semiconductors to which it gave 1 to 4 eV, HSE06 missed the measured gap by 0.3 eV on average, and was up to about 1 eV too narrow in ionic ones.", "Coordinates of k are in the reciprocal axes of the conventional cell.", "The remaining notes are on the crystal's structure and ground state.", "The gap in r²SCAN+rVV10 is typically 20 to 30% too narrow, by our tests."], "caution": "The crystal's structure or ground state is in some doubt; see the notes after the results.", "structure": {"cell": {"a": 5.784, "b": 7.129, "c": 7.986, "alpha": 77.35, "beta": 90.83, "gamma": 80.56}, "sites": [["Au", "1a", 0, 0, 0], ["Au", "1h", 0.5, 0.5, 0.5], ["As", "2i", 0.2186, 0.7371, 0.7477], ["S", "2i", 0.1064, 0.2509, 0.1194], ["S", "2i", 0.1883, 0.7654, 0.4708], ["S", "2i", 0.3332, 0.9794, 0.833], ["S", "2i", 0.4632, 0.4594, 0.7987]], "relaxed_in": "r²SCAN+rVV10", "starting_structure": "a calculated one from the Alexandria database"}, "values": {"refractive_index_at_long_wavelengths": 2.51, "electronic_permittivity": 6.32, "refractive_index_at_589_nm": 2.81, "refractive_index_at_589_nm_by_polarisation": {"at 39° from b": 2.48, "at 28° from a": 2.59, "at 39° from c": 3.29}, "birefringence_at_long_wavelengths": 0.618, "birefringence_at_589_nm": 0.815, "abbe_number": null, "onset_of_direct_absorption_at_1_per_μm_eV": 2.36, "onset_above_band_gap_eV": 0.43, "onset_of_direct_absorption_at_10_per_μm_eV": 2.85, "direct_absorption_at_589_nm_per_μm": 0, "efficiency_of_an_ideal_solar_cell_0.5_μm_thick_by_direct_absorption_percent": 12.9}, "ground_state": {"method": "r²SCAN+rVV10", "program": "dft", "energy_above_hull_meV_per_atom": 110, "magnetic_order": "none"}, "notes_on_the_results": {"notes": ["Every transition is moved up by 0.73 eV, which makes the least direct gap 2.20 eV, as in HSE06. The band gap in HSE06 is 1.93 eV, and without phonons nothing is absorbed between the two.", "The transition across r²SCAN+rVV10's least direct gap, at the zone-boundary point k = (0.5, 0.5, 0), is forbidden or nearly so: its Kane energy 2|p|²/m is under 0.01 eV. The first transition at that point whose mean Kane energy is 1 eV or more lies 0.71 eV higher.", "Some polarisation reaches 1 per μm at 2.28 eV, and at 2.39 eV all of them do, a spread of 0.11 eV. The first polarisation lies at 42° from c and the last at 32° from c, 72° apart.", "Up to 9 eV, the mean ε₂, smoothed by 0.1 eV, has peaks of 6.2 at 3.3 eV, 7.0 at 4.0 eV, 5.6 at 5.2 eV and 7.4 at 7.0 eV.", "The mean index rises by 0.3079 from 656 to 486 nm, for an Abbe number of 5.9, which doesn't count, since the crystal absorbs at or near those wavelengths.", "Sunlight (AM1.5G) offers 16.2 mA/cm² above the band gap of 1.93 eV, of which a film 500 nm thick on a mirror, with no reflection at its front, absorbs 8.7 by direct transitions. With only the radiative loss of a perfect absorber with that gap, a film's efficiency would be 12.9%.", "The remaining notes are on the crystal's structure and ground state.", "The crystal's relaxation moved far from the starting structure."]}, "run_times": {"this_property": ["HSE06 single point with band energies (12 atoms, 60 k-points, bands at 7 k-points): 24 s on 32 vCPUs (AMD EPYC).", "r²SCAN+rVV10 single point with independent-particle optics (12 atoms, 60 k-points, 116 bands, k·p interpolation between the k-points): 24 s on 16 vCPUs (AMD EPYC).", "r²SCAN+rVV10 single point with independent-particle optics (12 atoms, 60 k-points, 1 k-point for the optics, 19 empty bands): 12 s on 16 vCPUs (AMD EPYC).", "Together these used 22 vCPU-minutes."]}}